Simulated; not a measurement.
{"formula": "LiLa2NbO6", "space_group": "P2_1/c", "property": "phonon spectrum", "method": {"name": "harmonic phonons by finite displacements in r²SCAN", "program": "The DFT code for the forces and phonopy 4.13 for the interpolation, with our own scripts for the force constants and sums", "known_error": "In our tests of r²SCAN on insulators without moments, the highest optical frequency at Γ, without any longitudinal shift, was typically 1.3% from the measured one (91 crystals) and the entropy at 298 K 1.2% (62), with nine in ten within about 6 and 4%, but one soft polar mode was 30% too low."}, "notes": ["The force constants are from frozen waves at 8 distinct wavevectors, on a superlattice that is at least 11 Å across.", "The LO–TO splitting is from Born charges and ε∞ found by perturbation theory with r²SCAN.", "The sums over the modes are given whether or not the crystal survives to each temperature, and leave out anharmonicity and thermal expansion.", "An instability between the calculated wavevectors could be missed, as could a weak one to a uniform strain.", "The Debye temperature is that of a Debye spectrum with the same mean frequency, and can lie far from the usual one, which rests on the sound waves.", "The dispersion's lines are in the reciprocal axes of the conventional cell, and run from Γ up to the wave that doubles the primitive cell. A point with * is interpolated, which is least sure for the lowest branches, and can make a real mode imaginary. At ζ = 0 the longitudinal modes have their shift for that direction.", "Wavevectors q are in the reciprocal axes of the conventional cell.", "The remaining notes are on the crystal's structure and ground state.", "In a wide-gap oxide of Ti, V, Nb, Ta, Mo or W, the gap in r²SCAN is typically 0 to 15% below the measured edge of absorption, by our tests."], "values": {"has_imaginary_modes": false, "highest_frequency_cm-1": 719, "optical_frequencies_at_gamma_cm-1": [69, 84, 84, 98, 103, 117, 129, 139, 140, 149, 160, 161, 169, 170, 177, 177, 194, 214, 226, 235, 243, 245, 246, 262, 268, 275, 278, 279, 284, 294, 302, 317, 319, 344, 344, 356, 361, 388, 389, 415, 426, 427, 434, 451, 469, 499, 511, 517, 518, 530, 538, 539, 548, 598, 603, 714, 717], "frequencies_at_zone_boundary_cm-1": {"q = (1/2, 1/2, 1/2)": [54, 54, 75, 75, 78, 78, 91, 91, 98, 98, 133, 133, 160, 160, 174, 174, 190, 190, 192, 192, 229, 229, 232, 232, 243, 243, 259, 259, 276, 276, 280, 280, 299, 299, 317, 317, 360, 360, 389, 389, 398, 398, 401, 401, 440, 440, 463, 463, 527, 527, 534, 534, 541, 541, 596, 596, 608, 608, 716, 716], "q = (0, 1/2, 1/2)": [58, 58, 67, 67, 78, 78, 88, 88, 102, 102, 139, 139, 160, 160, 169, 169, 182, 182, 190, 190, 207, 207, 250, 250, 254, 254, 276, 276, 286, 286, 302, 302, 317, 317, 346, 346, 356, 356, 364, 364, 394, 394, 413, 413, 440, 440, 473, 473, 491, 491, 505, 505, 545, 545, 567, 567, 642, 642, 716, 716], "q = (1/2, 0, 0)": [58, 63, 70, 74, 90, 90, 98, 100, 101, 108, 114, 134, 149, 152, 167, 168, 175, 176, 189, 197, 205, 215, 238, 247, 249, 249, 254, 268, 274, 284, 298, 306, 311, 316, 338, 349, 353, 365, 370, 370, 378, 383, 407, 429, 431, 444, 472, 487, 494, 498, 509, 516, 531, 552, 565, 578, 632, 646, 718, 718], "q = (0, 1/2, 0)": [59, 59, 66, 66, 90, 90, 98, 98, 109, 109, 121, 121, 162, 162, 171, 171, 183, 183, 193, 193, 213, 213, 241, 241, 256, 256, 273, 273, 282, 282, 300, 300, 313, 313, 347, 347, 349, 349, 374, 374, 396, 396, 403, 403, 448, 448, 462, 462, 503, 503, 515, 515, 556, 556, 565, 565, 634, 634, 715, 715], "q = (0, 0, 1/2)": [60, 60, 65, 65, 91, 91, 106, 106, 114, 114, 121, 121, 151, 151, 168, 168, 185, 185, 195, 195, 211, 211, 243, 243, 253, 253, 268, 268, 277, 277, 290, 290, 300, 300, 328, 328, 357, 357, 363, 363, 407, 407, 423, 423, 449, 449, 462, 462, 513, 513, 523, 523, 536, 536, 552, 552, 646, 646, 716, 716], "q = (1/2, 1/2, 0)": [64, 64, 75, 75, 84, 84, 90, 90, 93, 93, 126, 126, 171, 171, 177, 177, 185, 185, 196, 196, 213, 213, 236, 236, 242, 242, 257, 257, 274, 274, 286, 286, 302, 302, 353, 353, 357, 357, 382, 382, 396, 396, 404, 404, 445, 445, 453, 453, 504, 504, 530, 530, 573, 573, 584, 584, 606, 606, 716, 716], "q = (1/2, 0, 1/2)": [65, 65, 68, 68, 89, 89, 97, 97, 108, 108, 126, 126, 158, 158, 168, 168, 174, 174, 196, 196, 212, 212, 240, 240, 250, 250, 262, 262, 272, 272, 297, 297, 317, 317, 324, 324, 357, 357, 383, 383, 389, 389, 410, 410, 447, 447, 460, 460, 493, 493, 538, 538, 558, 558, 559, 559, 635, 635, 718, 718]}, "dispersion_cm-1": {"(ζ, 0, 0)": {"ζ = 0": [0, 0, 0, 69, 84, 84, 99, 103, 117, 129, 139, 140, 160, 161, 169, 170, 176, 177, 194, 195, 214, 227, 235, 243, 245, 246, 267, 275, 276, 279, 284, 294, 302, 309, 317, 331, 344, 355, 361, 388, 389, 415, 426, 427, 434, 450, 469, 489, 499, 512, 517, 518, 532, 538, 539, 598, 603, 669, 714, 717], "ζ = 1/4*": [49, 60, 69, 76, 79, 88, 93, 109, 111, 118, 119, 133, 147, 162, 168, 169, 175, 176, 192, 193, 211, 214, 241, 251, 253, 257, 258, 274, 274, 281, 288, 291, 305, 313, 321, 325, 351, 362, 374, 376, 394, 399, 412, 416, 442, 455, 465, 483, 494, 504, 518, 528, 539, 541, 556, 571, 621, 660, 714, 719], "ζ = 1/2": [58, 63, 70, 74, 90, 90, 98, 100, 101, 108, 114, 134, 149, 152, 167, 168, 175, 176, 189, 197, 205, 215, 238, 247, 249, 249, 254, 268, 274, 284, 298, 306, 311, 316, 338, 349, 353, 365, 370, 370, 378, 383, 407, 429, 431, 444, 472, 487, 494, 498, 509, 516, 531, 552, 565, 578, 632, 646, 718, 718]}, "(0, ζ, 0)": {"ζ = 0": [0, 0, 0, 70, 84, 85, 99, 103, 117, 129, 139, 140, 149, 160, 168, 170, 174, 177, 194, 208, 214, 226, 236, 245, 245, 259, 262, 268, 275, 278, 282, 294, 302, 310, 319, 338, 344, 356, 361, 374, 388, 415, 426, 427, 430, 451, 469, 478, 499, 511, 517, 530, 538, 539, 548, 598, 600, 658, 714, 717], "ζ = 1/4*": [37, 49, 51, 69, 83, 86, 98, 104, 114, 118, 119, 141, 151, 159, 167, 175, 178, 188, 189, 200, 209, 225, 233, 243, 254, 261, 267, 271, 276, 278, 288, 304, 307, 313, 325, 342, 344, 360, 367, 369, 391, 407, 414, 419, 437, 453, 465, 471, 502, 508, 512, 520, 538, 547, 562, 590, 609, 651, 714, 717], "ζ = 1/2": [59, 59, 66, 66, 90, 90, 98, 98, 109, 109, 121, 121, 162, 162, 171, 171, 183, 183, 193, 193, 213, 213, 241, 241, 256, 256, 273, 273, 282, 282, 300, 300, 313, 313, 347, 347, 349, 349, 374, 374, 396, 396, 403, 403, 448, 448, 462, 462, 503, 503, 515, 515, 556, 556, 565, 565, 634, 634, 715, 715]}, "(0, 0, ζ)": {"ζ = 0": [0, 0, 0, 69, 84, 84, 99, 103, 117, 129, 139, 147, 160, 161, 169, 170, 176, 177, 190, 194, 214, 228, 235, 243, 245, 246, 262, 273, 275, 279, 284, 292, 294, 311, 317, 343, 344, 353, 361, 388, 389, 415, 426, 427, 434, 446, 469, 472, 499, 517, 518, 519, 538, 539, 539, 598, 603, 664, 714, 717], "ζ = 1/4*": [34, 37, 53, 70, 81, 90, 100, 103, 114, 122, 131, 144, 148, 158, 164, 173, 178, 186, 189, 195, 210, 221, 239, 244, 247, 254, 261, 275, 275, 283, 284, 289, 293, 309, 319, 341, 349, 353, 362, 376, 399, 413, 424, 425, 438, 450, 465, 467, 504, 517, 518, 526, 532, 539, 540, 574, 625, 659, 715, 717], "ζ = 1/2": [60, 60, 65, 65, 91, 91, 106, 106, 114, 114, 121, 121, 151, 151, 168, 168, 185, 185, 195, 195, 211, 211, 243, 243, 253, 253, 268, 268, 277, 277, 290, 290, 300, 300, 328, 328, 357, 357, 363, 363, 407, 407, 423, 423, 449, 449, 462, 462, 513, 513, 523, 523, 536, 536, 552, 552, 646, 646, 716, 716]}}, "density_of_states": {"bin_width_cm-1": 40, "percent_of_modes": [0, 7, 10, 4, 12, 5, 11, 8, 5, 7, 4, 6, 4, 6, 3, 2, 1, 3]}, "mean_frequency_cm-1": 312, "mean_frequency_by_element_cm-1": {"Li": 304, "La": 125, "Nb": 252, "O": 386}, "debye_temperature_of_the_mean_frequency_K": 599, "widest_gap_cm-1": 43, "branch_groups": [{"branches": 58, "range_cm-1": [0, 671], "kinetic_energy_percent": {"O": 59, "La": 21, "Li": 10, "Nb": 10}}, {"branches": 2, "range_cm-1": [714, 719], "kinetic_energy_percent": {"O": 99}}], "zero_point_energy_meV_per_atom": 58.1, "vibrational_free_energy_meV_per_atom": {"50 K": 58, "100 K": 56, "200 K": 45, "298 K": 26, "600 K": -71, "1000 K": -255}, "vibrational_entropy_J_per_K_mol_atoms": {"50 K": 1.9, "100 K": 6.1, "200 K": 15.0, "298 K": 22.3, "600 K": 37.8, "1000 K": 50.1}, "isochoric_heat_capacity_J_per_K_mol_atoms": {"50 K": 3.7, "100 K": 9.1, "200 K": 16.5, "298 K": 20.1, "600 K": 23.5, "1000 K": 24.4}, "isochoric_specific_heat_at_298_K_J_per_g_K": 0.425, "mean_on_site_force_constant_N_per_m": {"Li": 41, "La": 182, "Nb": 470, "O": 166}, "rms_displacement_along_one_axis_at_298_K_Å": {"Li": 0.134, "La": 0.083, "Nb": 0.07, "O": 0.092}, "rms_displacement_along_one_axis_at_0_K_Å": {"Li": 0.094, "La": 0.036, "Nb": 0.033, "O": 0.059}, "rms_displacement_by_axis_at_298_K_Å": {"Li": {"a": 0.138, "b": 0.14, "c": 0.125}, "La": {"a": 0.084, "b": 0.084, "c": 0.08}, "Nb": {"a": 0.069, "b": 0.071, "c": 0.068}, "O": {"a": 0.091, "b": 0.093, "c": 0.091}}}, "structure": {"cell": {"a": 5.62, "b": 5.776, "c": 9.712, "beta": 125.07}, "sites": [["Li", "2a", 0, 0, 0], ["La", "4e", 0.238, 0.0509, 0.7482], ["Nb", "2d", 0.5, 0, 0.5], ["O", "4e", 0.1677, 0.1901, 0.454], ["O", "4e", 0.2603, 0.7156, 0.4482], ["O", "4e", 0.3531, 0.0311, 0.2596]], "relaxed_in": "r²SCAN", "starting_structure": "a calculated one from the Open Quantum Materials Database"}, "ground_state": {"method": "r²SCAN", "program": "dft", "energy_above_hull_meV_per_atom": 5, "magnetic_order": "none"}, "notes_on_the_results": {"notes": ["The optical frequencies at Γ are without the shift of the longitudinal modes, which takes none above the highest.", "The zone's boundary is listed only where a wave doubles the cell. The softest mode there has 76% of its kinetic energy on La and 14% on Nb. La moves furthest."]}, "run_times": {"this_property": ["r²SCAN single point, 37 runs (20 atoms, 32 k-points): 12 to 20 s each on 4 vCPUs (AMD EPYC), summing to 11 min.", "r²SCAN single point, 109 runs (40 atoms, 16 k-points): 9 to 22 s each on 16 vCPUs (AMD EPYC), summing to 25 min.", "r²SCAN DFPT permittivity and Born charges with their ground state (20 atoms, 36 k-points, further k-points of its own for the field's response): 15 s on 4 vCPUs (AMD EPYC 9R45).", "phonopy, phonon spectrum and thermal properties from given force constants (20 atoms): 6 s on 4 vCPUs (AMD EPYC).", "phonopy, phonon density of states from given force constants (20 atoms): 3 s on 4 vCPUs (AMD EPYC).", "phonopy, phonon dispersion from given force constants (20 atoms): 2 s on 4 vCPUs (AMD EPYC).", "Together these used 7.3 vCPU-hours."]}}